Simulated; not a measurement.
{"formula": "In3AsSe3", "space_group": "Pmn2_1", "property": "large polarons", "method": {"name": "r²SCAN+rVV10, by Fröhlich's model and Feynman's solution of it, from the band masses, the Born charges and the vibrations at Γ, with the response to a field in r²SCAN", "program": "dft", "known_error": "In our tests on six simple semiconductors and halides, the electrons' coupling lay within 20% of the value that follows from measurements in five (listed by Devreese, arXiv:cond-mat/0004497) and was half of it in CuCl (whose measured phonon we took from memory), and holes, edges of d or f bands and compounds of Pb, Bi or Po weren't tested."}, "notes": ["Spin–orbit coupling is left out. Where an edge is made of the levels of In or As or Se, other than s levels, it can change that carrier's mass severalfold, and the other values change with the mass.", "Masses are in electron masses, at the polar phonons' energy from each band edge, and α is the Fröhlich coupling. The model leaves out short-range forces, which can trap a carrier whatever its α."], "caution": "Some of these results are doubtful; see the notes after them.", "structure": {"cell": {"a": 4.159, "b": 16.59, "c": 5.913}, "sites": [["In", "2a", 0, 0.0657, 0], ["In", "2a", 0, 0.3004, 0.0016], ["In", "2a", 0, 0.566, 0.0095], ["As", "2a", 0, 0.433, 0.2455], ["Se", "2a", 0, 0.1826, 0.2727], ["Se", "2a", 0, 0.7041, 0.2231], ["Se", "2a", 0, 0.9282, 0.2207]], "relaxed_in": "r²SCAN+rVV10", "starting_structure": "a calculated one from the Alexandria database"}, "values": {"electron_frohlich_coupling": null, "electron_polaron_binding_meV": null, "electron_polaron_mass_m_e": null, "hole_frohlich_coupling": null, "hole_polaron_binding_meV": null, "hole_polaron_mass_m_e": null, "mean_longitudinal_polar_phonon_meV": null}, "ground_state": {"method": "r²SCAN+rVV10", "program": "dft", "energy_above_hull_meV_per_atom": 18, "magnetic_order": "none"}, "notes_on_the_results": {"notes": ["A polar vibration is so soft that the coupling depends on small errors in the forces. The lowest polar one lies at 16 cm⁻¹, and its kinetic energy is 60% In and 31% Se. Adding (2.5 meV)² to the square of each vibration's energy changes the coupling by more than our limit of 8%.", "ε∞ is 7.93 and ε₀ is 12.4, and 1/ε∞ − 1/ε₀, as a mean over directions, is 0.0440. The longitudinal polar modes that screen most lie between 4 and 31 meV. One mean stands for them only roughly. Of all this, only ε∞ counts as a value.", "Electrons, at Γ: the conductivity mass is 0.10, and α uses ⟨√m⟩² = 0.10. Summed over the polar modes, α is 0.42, and with a mean phonon of 17 meV the length √(ħ/2mω) is 45.7 Å. The polaron is bound by 7.4 meV, and its mass is 0.11. None of these numbers for the electrons counts as a value, since they rest on that soft vibration.", "Holes, at Γ: the conductivity mass is 0.91, and α uses ⟨√m⟩² = 1.4. Summed over the polar modes, α is 1.39, and with a mean phonon of 19 meV the length √(ħ/2mω) is 11.7 Å. The polaron is bound by 27.1 meV, and its mass is 1.6. With the band's anisotropy, the coupling is taken to add to the polaron's mass as α = 2.69 would in a round band. By direction and band, the masses run from about 0.39 to 20 or more, so one mass stands for them only roughly. None of these numbers for the holes counts as a value, since they rest on that soft vibration.", "The lowest vibration at Γ, at 16 cm⁻¹, is too near zero to tell whether the crystal would distort.", "With so narrow a calculated gap, ε∞ and a light band's mass can be far off, and the polarons' values with them.", "The remaining notes are on the crystal's structure and ground state.", "At its size, the gap in r²SCAN+rVV10 is typically 20 to 40% too narrow, by our tests, and can be under half the real one."]}, "run_times": {"this_property": ["r²SCAN+rVV10 finite-difference Γ-point phonons with their ground state (14 atoms, 100 k-points): 4.5 min on 16 vCPUs (AMD EPYC).", "r²SCAN DFPT permittivity and Born charges with their ground state (14 atoms, 100 k-points, further k-points of its own for the field's response): 3.4 min on 16 vCPUs (AMD EPYC).", "r²SCAN+rVV10 single point with band energies (14 atoms, 72 k-points, bands at 56 k-points): 21 s on 16 vCPUs (AMD EPYC).", "Together these used 2.2 vCPU-hours."]}}